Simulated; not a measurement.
{"material": "amorphous Ge₃₇Se₄₉Te₁₄", "nominal_atomic_percent": {"Ge": 37.0, "Se": 49.0, "Te": 14.0}, "how_its_cells_were_made": "A learned potential (a NEP) cooled 6 melts of about 100 atoms (starting temperature 1200 K) at 0.7 K/ps, under 0.3 GPa, and another, PET-MAD, annealed them. VASP, in r²SCAN+rVV10 without spin, then relaxed each glass's atoms and volume at 0 K. The melts were cooled under a load, which was chosen to bring six trial glasses near their measured densities. So fast a quench leaves more disorder than a real glass has, and the composition may really crystallise or unmix.", "cell": "Number 4 of 6. One cell's values scatter about the glass's.", "atoms_in_the_cell": {"Ge": 37, "Se": 49, "Te": 14}, "structure": {"method": "A learned potential's quench, last relaxed in r²SCAN+rVV10 by our DFT code.", "cubic_cell_side_angstrom": 14.403, "positions_angstrom": {"Ge": [[12.83, 8.84, 9.14], [8.73, 2.85, 7.0], [2.37, 2.4, 10.82], [6.58, 3.77, 4.48], [11.26, 12.71, 8.37], [5.98, 1.48, 9.51], [5.27, 11.05, 11.42], [1.27, 6.92, 9.71], [7.71, 9.34, 5.36], [10.03, 11.18, 1.31], [0.43, 12.89, 1.09], [9.11, 11.52, 5.11], [13.69, 7.04, 5.88], [10.55, 3.54, 0.2], [5.92, 8.35, 8.5], [6.23, 11.61, 1.33], [3.37, 7.08, 12.97], [8.18, 10.9, 9.33], [4.52, 7.28, 5.03], [13.08, 3.33, 11.99], [12.29, 14.03, 2.53], [2.46, 9.93, 0.93], [3.29, 12.93, 3.01], [5.2, 3.41, 12.35], [8.26, 12.04, 12.76], [9.75, 5.77, 5.45], [6.01, 0.12, 11.66], [11.3, 4.92, 8.92], [3.4, 2.11, 3.78], [13.88, 0.31, 9.77], [2.91, 14.34, 8.31], [0.28, 11.83, 8.03], [1.83, 4.81, 4.92], [9.8, 2.09, 3.53], [4.01, 4.81, 1.69], [10.87, 8.57, 3.77], [4.23, 8.77, 11.4]], "Se": [[2.56, 9.02, 9.8], [1.54, 3.4, 2.98], [2.62, 13.89, 0.97], [7.42, 9.93, 12.14], [12.13, 6.58, 3.94], [7.98, 10.06, 1.73], [9.11, 4.38, 3.4], [13.39, 4.19, 9.78], [10.86, 2.67, 12.39], [2.48, 12.2, 7.26], [14.2, 4.64, 6.08], [8.33, 1.85, 9.05], [4.53, 6.76, 7.34], [2.23, 7.1, 4.31], [11.54, 9.39, 1.64], [2.08, 7.6, 0.57], [10.16, 12.98, 2.89], [5.65, 12.83, 3.27], [7.47, 4.83, 6.71], [5.95, 7.22, 10.56], [11.07, 3.43, 7.0], [12.08, 1.51, 4.03], [0.04, 1.3, 11.91], [0.04, 9.52, 7.51], [2.73, 0.05, 4.74], [5.37, 9.47, 4.78], [5.05, 0.6, 7.43], [0.65, 10.94, 14.14], [5.75, 5.97, 3.4], [8.4, 1.19, 5.26], [8.64, 7.62, 3.84], [12.96, 12.88, 6.73], [7.16, 2.2, 12.67], [10.51, 11.93, 13.53], [5.55, 10.74, 8.83], [11.8, 7.05, 7.72], [13.11, 14.32, 0.31], [7.0, 13.32, 14.35], [4.91, 3.65, 9.95], [3.12, 14.38, 10.65], [11.1, 10.09, 5.54], [0.13, 12.47, 10.28], [4.73, 10.14, 0.17], [8.25, 13.39, 10.84], [9.06, 12.68, 7.4], [13.99, 12.56, 3.3], [3.27, 2.37, 13.19], [2.2, 5.58, 11.57], [11.5, 0.33, 9.64]], "Te": [[14.07, 4.96, 13.75], [9.24, 1.47, 1.09], [12.84, 3.61, 1.4], [9.22, 5.78, 0.09], [11.21, 10.66, 10.02], [5.25, 2.37, 1.98], [8.38, 8.33, 7.73], [10.45, 6.77, 12.27], [2.26, 10.57, 3.45], [13.69, 7.97, 11.33], [0.85, 1.5, 7.84], [5.51, 5.67, 13.77], [3.8, 3.48, 6.02], [9.11, 5.48, 10.21]]}}, "density": {"method": "The volume that VASP's r²SCAN+rVV10 gave after the learned potential's quench.", "known_error": "It was about 4% under the measured density in 32 chalcogenide glasses and films.", "g_per_cm3": 4.64}, "thermal_conductivity": {"method": "Calculated by the harmonic theory of Allen and Feldman, in r²SCAN+rVV10 without spin, by our plane-wave PAW DFT code. That relaxed the cell's atoms again at its volume, to 0.003 eV/Å, and found its force constants by perturbation theory, at 300 eV and Γ. They were interpolated to 4×4×4 wavevectors, with the long-ranged forces of the Born charges. A mode's diffusivity sums its couplings to the others by the heat flux, and we gave that sum's delta function a Gaussian's standard deviation of 0.38 meV, which is four spacings of the lower half of the modes. The modes have Bose–Einstein statistics, and the structure is frozen at every temperature. Anharmonicity, the long free paths of sound waves, any electrons' heat and a film's interfaces are left out.", "known_error": "It usually reads low, and it failed its check on changes. For about 35 chalcogenide glasses and films at room temperature, it gave a median of about 0.75 of the measured value, and 0.6 to 1.15 for eight in ten. Most bulk selenides read about 0.7, as did Ge₂Sb₂Te₅, the best-measured film, while one laboratory's films and two Te-rich glasses mostly read high. It followed the changes among bulk Ge–Ga–Se glasses, but among like tellurides it did worse than assuming none. Other temperatures are unchecked, and many such glasses soften or crystallise below 600 K.", "at_300_k_w_per_m_k": 0.164, "along_x_y_and_z_at_300_k_w_per_m_k": [0.185, 0.165, 0.142], "by_temperature_w_per_m_k": {"100 K": 0.147, "150 K": 0.157, "200 K": 0.161, "250 K": 0.163, "300 K": 0.164, "400 K": 0.166, "500 K": 0.166, "600 K": 0.167}}, "dielectric_response": {"method": "Perturbation theory in r²SCAN+rVV10 by our DFT code, on one shifted k-point, with the ions' part from the harmonic modes at Γ. One soft mode can dominate that part in a cell.", "known_error": "These weren't checked against measurements, and defect levels in a quenched cell's gap can inflate them. In 99 chalcogenide cells the electronic constant was a median 6% above that of a method in VASP, and the static one 9%. In this cell, the program warned that the k-points may be too few for this response.", "electronic_dielectric_constant": 8.62, "static_dielectric_constant": 13.5, "mean_born_charges_e": {"Ge": 2.33, "Se": -1.58, "Te": -0.64}}, "run_times": ["r²SCAN+rVV10 relaxation, perturbation theory with a field and Allen–Feldman sums in our DFT code (100 atoms): 1,036 s on 16 vCPUs (AMD EPYC)."]}